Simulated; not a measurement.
{"formula": "BaPb2O2Te", "space_group": "P2_1/m", "property": "orbital make-up of the electronic states", "method": {"name": "r²SCAN+rVV10, with Löwdin's projections of the states", "program": "our DFT code", "known_error": "In our tests on 61 crystals, our DFT code and VASP agreed within 0.05 eV on a centre and 1 point on a share nine times in ten, but another choice of orbitals often changes a share by 10 to 60% of itself, and typically moves a centre by 0.1 eV, or by 0.3 for an early metal's d and 0.7 for a metal's p."}, "notes": ["Our DFT code projects the states on free atoms' orbitals, made orthogonal by Löwdin's method, and our own script averages over energy, so counts and shares are approximate.", "A shell's centre is the mean energy of the middle 80% of its filled states, over all its element's atoms, and its marks are the means around their 10% and 90% points. Its count includes its share of the bonds, so a formally empty shell has one too.", "What a shell has below the lowest energy that is counted, as in the 2s bands of N, O and F, is left out, so its count can be short.", "Energies are from the valence-band top, and states are counted down to −12 eV, or −17 for Ba 5p, Pb 6s and Te 5s. A shell may have gaps between its marks, so its centre is a mean and needn't be a level. Weight in a distant band can pull a mark far out, and the centre too.", "The shares of the highest filled and the lowest empty state are means over any states that are degenerate with them. Those within 0.3 eV can differ, since a flatter band nearby can outweigh that state.", "The rest of the states lies in shells that aren't named, such as most elements' outer s, or in no orbital, as between the atoms. Most metals' empty p shells aren't projected on, so their neighbours' counts and shares take in part of that weight.", "The empty d shell of Ba is projected on for the shares, and not for the counts.", "The d shell of Ba is wide enough to take in part of the neighbours' states, so its weight in the filled states can be too high.", "These states are calculated without spin–orbit coupling, which would split Ba 5p, Pb 6p and Te 5p.", "The remaining notes are on the crystal's structure and ground state.", "Without spin–orbit coupling, the gap in r²SCAN+rVV10 of a compound of Pb, Bi or Po can be far wider than the real one, as it is in PbTe and Bi₂Te₃.", "With spin–orbit coupling a gap in r²SCAN+rVV10 is usually too narrow, so it needn't be nearer the real one than the gap without."], "values": {"filled_shells": {"Ba 5p": {"electrons_per_atom": 5.9, "centre_eV": -11.75, "lower_mark_eV": -11.9, "upper_mark_eV": -10.9}, "Pb 6s": {"electrons_per_atom": 1.8, "centre_eV": -6.75, "lower_mark_eV": -8.7, "upper_mark_eV": -1.4}, "Pb 6p": {"electrons_per_atom": 1.4, "centre_eV": -2.79, "lower_mark_eV": -6.9, "upper_mark_eV": -0.9}, "O 2p": {"electrons_per_atom": 5.1, "centre_eV": -2.58, "lower_mark_eV": -5.3, "upper_mark_eV": -1.4}, "Te 5s": {"electrons_per_atom": 1.8, "centre_eV": -9.92, "lower_mark_eV": -10.5, "upper_mark_eV": -7.5}, "Te 5p": {"electrons_per_atom": 4.7, "centre_eV": -1.21, "lower_mark_eV": -3.4, "upper_mark_eV": -0.3}}, "shares_within_0.3_eV_of_the_valence_band_top_percent": {"Te 5p": 63, "O 2p": 13, "Pb 6s": 12, "Pb 6p": 6, "Ba 5d": 3, "the rest": 2}, "shares_within_0.3_eV_of_the_conduction_band_bottom_percent": {"Pb 6p": 65, "Te 5p": 9, "Ba 5d": 8, "O 2p": 5, "Te 5s": 2, "Pb 6s": 1, "the rest": 9}, "shares_of_the_highest_filled_state_percent": {"Te 5p": 64, "O 2p": 14, "Pb 6s": 14, "Pb 6p": 3, "Ba 5d": 2, "the rest": 3}, "shares_of_the_lowest_empty_state_percent": {"Pb 6p": 68, "Ba 5d": 8, "Te 5p": 7, "O 2p": 6, "Te 5s": 2, "Pb 6s": 1, "the rest": 8}}, "structure": {"cell": {"a": 7.208, "b": 6.157, "c": 7.301, "beta": 103.8}, "sites": [["Ba", "2e", 0.1696, 0.25, 0.435], ["Pb", "2e", 0.0929, 0.25, 0.9129], ["Pb", "2e", 0.6395, 0.25, 0.1919], ["O", "4f", 0.1306, 0.5039, 0.7144], ["Te", "2e", 0.6552, 0.25, 0.7606]], "relaxed_in": "r²SCAN+rVV10", "starting_structure": "a calculated one from the Alexandria database"}, "ground_state": {"method": "r²SCAN+rVV10", "program": "our DFT code", "energy_above_hull_meV_per_atom": 0, "magnetic_order": "none"}, "notes_on_the_results": {"notes": ["The highest energy at which Ba 5p holds most of the states is −11.50 eV, and the next band begins 1.20 eV above that."]}, "run_times": {"this_property": ["Our DFT code, r²SCAN+rVV10 single point with density of states, 2 runs (12 atoms, 4×4×4 k-mesh, 576-point k-mesh for the density of states): 25 to 48 s each on 16 vCPUs.", "Of these, the runs added for the analysis of the shells (methods run: r²SCAN+rVV10) used 13 vCPU-minutes.", "Of these, the runs added for the analysis of the band edges (methods run: r²SCAN+rVV10) used 6.7 vCPU-minutes.", "A calculation may also rest on runs that weren't added for it."]}}